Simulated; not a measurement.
{"material": "amorphous Sb₁₇Ge₁₅Te₄₇S₂₁", "nominal_atomic_percent": {"Ge": 15.0, "S": 21.0, "Sb": 17.0, "Te": 47.0}, "how_its_cells_were_made": "A learned potential (a NEP) cooled 6 melts of about 100 atoms (starting temperature 1200 K) at 0.7 K/ps, under 0.3 GPa, and another, PET-MAD, annealed them. VASP, in r²SCAN+rVV10 without spin, then relaxed each glass's atoms and volume at 0 K. The melts were cooled under a load, which was chosen to bring six trial glasses near their measured densities. So fast a quench leaves more disorder than a real glass has, and the composition may really crystallise or unmix.", "cells": 6, "density": {"method": "The volume that VASP's r²SCAN+rVV10 gave after the learned potential's quench.", "known_error": "It was about 4% under the measured density in 32 chalcogenide glasses and films.", "g_per_cm3": 4.97}, "thermal_conductivity": {"method": "Calculated by the harmonic theory of Allen and Feldman, in r²SCAN+rVV10 without spin, by our plane-wave PAW DFT code. That relaxed each cell's atoms again at its volume, to 0.003 eV/Å, and found its force constants by perturbation theory, at 300 eV and Γ. They were interpolated to 4×4×4 wavevectors, with the long-ranged forces of the Born charges. Those forces are left out in cell 1, where the filled and empty levels at that k-point, which may be a defect's, lie within 0.5 eV, and the levels there are smeared by 0.05 eV. A mode's diffusivity sums its couplings to the others by the heat flux, and we gave that sum's delta function a Gaussian's standard deviation of 0.33 to 0.36 meV, which is four spacings of the lower half of the modes. The modes have Bose–Einstein statistics, and the structure is frozen at every temperature. Anharmonicity, the long free paths of sound waves, any electrons' heat and a film's interfaces are left out.", "known_error": "It usually reads low, and it failed its check on changes. For about 35 chalcogenide glasses and films at room temperature, it gave a median of about 0.75 of the measured value, and 0.6 to 1.15 for eight in ten. Most bulk selenides read about 0.7, as did Ge₂Sb₂Te₅, the best-measured film, while one laboratory's films and two Te-rich glasses mostly read high. It followed the changes among bulk Ge–Ga–Se glasses, but among like tellurides it did worse than assuming none. Other temperatures are unchecked, and many such glasses soften or crystallise below 600 K.", "numerical_tests": "In tests on about ten chalcogenide cells, another k-point moved the value at 300 K by up to 4%, and the recommended 500 eV by about 1% at most. Leaving out the Born charges' forces lowered it by 2 to 6%. VASP's force constants, with our own sum, gave 7% more in one cell. Twice the atoms moved GeSe₂'s by −1 ± 3%.", "at_300_k_w_per_m_k": 0.133, "its_standard_error_over_the_cells": 0.003, "by_cell_at_300_k_w_per_m_k": {"1": 0.121, "2": 0.135, "3": 0.13, "4": 0.133, "5": 0.138, "6": 0.14}, "thermal_diffusivity_at_300_k_mm2_per_s": 0.111, "by_temperature_w_per_m_k": {"100 K": 0.124, "150 K": 0.129, "200 K": 0.131, "250 K": 0.132, "300 K": 0.133, "400 K": 0.134, "500 K": 0.134, "600 K": 0.134}}, "minimum_thermal_conductivity": {"method": "Cahill and Pohl's formula, for comparison, with the speeds of sound from Voigt's averages of VASP's r²SCAN+rVV10 elastic constants. For those a learned potential proposed how the ions follow a strain.", "known_error": "It reads high. For about 35 chalcogenides, the value at 300 K was a median 1.3 times the measured one, and 1.1 to 2.1 for eight in ten. Such cells' Young's moduli average about 14% under the measured ones, so the speeds are probably a little low.", "longitudinal_and_transverse_speeds_km_per_s": [2.22, 1.21], "at_300_k_w_per_m_k": 0.25, "at_high_temperature_w_per_m_k": 0.25}, "thermodynamics": {"method": "Our harmonic sums over the same r²SCAN+rVV10 modes of our DFT code, at constant volume.", "known_error": "They weren't checked against measurements. They leave out anharmonicity, expansion, the glass transition and the configurational entropy.", "heat_capacity_j_per_g_k": {"100 K": 0.187, "150 K": 0.215, "200 K": 0.229, "250 K": 0.237, "300 K": 0.242, "400 K": 0.247, "500 K": 0.249, "600 K": 0.251}, "vibrational_entropy_at_300_k_j_per_k_and_mole_of_atoms": 44.2, "zero_point_energy_mev_per_atom": 24.5}, "vibrations": {"method": "Our sums over the same harmonic r²SCAN+rVV10 modes and Allen–Feldman diffusivities of our DFT code, with the cells pooled. A participation ratio is 1 where all atoms share a mode's energy equally.", "known_error": "They weren't checked against measurements. In four cells of various glasses, VASP's wavenumbers agreed within about 5 cm⁻¹ (root mean square). So small a cell describes the lowest band poorly, and overstates a localised mode's participation ratio.", "columns": ["per cent of the modes", "their mean diffusivity in mm²/s", "per cent of the conductivity at 300 K", "their mean participation ratio at Γ", "per cent of the infrared intensity at Γ, by the Born charges of cells 2, 3, 4, 5 and 6"], "by_wavenumber_per_cm": {"0 to 50": [20.2, 0.275, 52.6, 0.4, 4.4], "50 to 100": [28.1, 0.13, 34.2, 0.37, 13.3], "100 to 150": [17.8, 0.05, 8.2, 0.2, 18.8], "150 to 200": [14.2, 0.026, 3.3, 0.14, 9.6], "200 to 250": [6.2, 0.009, 0.5, 0.04, 9.5], "250 to 300": [3.8, 0.016, 0.5, 0.04, 16.4], "300 to 350": [4.3, 0.012, 0.4, 0.04, 14.1], "350 to 400": [4.5, 0.008, 0.3, 0.05, 12.0], "400 to 450": [0.8, 0.003, 0.0, 0.04, 1.9]}}, "dielectric_response": {"method": "Perturbation theory in r²SCAN+rVV10 by our DFT code, on one shifted k-point, with the ions' part from the harmonic modes at Γ. One soft mode can dominate that part in a cell, so these are medians over cells 2, 3, 4, 5 and 6.", "known_error": "These weren't checked against measurements, and defect levels in a quenched cell's gap can inflate them. In 99 chalcogenide cells the electronic constant was a median 6% above that of a method in VASP, and the static one 9%. In cells 2, 3, 4, 5 and 6, the program warned that the k-points may be too few for this response.", "electronic_dielectric_constant": 12.7, "static_dielectric_constant": 30.5, "mean_born_charges_e": {"Ge": 2.5, "S": -2.21, "Sb": 3.39, "Te": -1.06}}, "run_times": ["r²SCAN+rVV10 relaxation, perturbation theory and Allen–Feldman sums in our DFT code (98 atoms): 881 s on 16 vCPUs (AMD EPYC).", "r²SCAN+rVV10 relaxation, perturbation theory with a field and Allen–Feldman sums in our DFT code, 5 runs (98 to 102 atoms): 947 to 2,522 s each on 16 vCPUs (AMD EPYC)."]}